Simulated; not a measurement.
{"formula": "Na3Sb", "space_group": "P6_3/mmc", "property": "relaxed structure and ground state", "method": {"name": "r²SCAN0", "program": "dft", "in_general": "The crystal is relaxed with density functional theory in a plane-wave PAW code, using r²SCAN0, a hybrid of r²SCAN with a quarter of exact exchange, with spin. DFT starts from a learned potential's guess (PET-MAD or PET-OMat) where that lies near the starting structure, and from the starting structure too where the guess goes far. A few collinear magnetic orders are tried wherever a moment survives, and the relaxation keeps the starting symmetry unless such an order lowers it. All this is at 0 K, for perfectly ordered crystals, without zero-point energy, spin–orbit coupling, a Hubbard U or long-range dispersion forces. Here r²SCAN relaxes each crystal first and searches its magnetic orders. r²SCAN0 then relaxes it again on a coarser k-mesh, and its energy is corrected to the usual mesh by the change that r²SCAN shows between the two. In HSE06, where we tested it, that leaves an error of about 2 meV per atom in an insulator, and up to 20 in a metal. Where both functionals give a crystal no moments and a gap of over 0.15 eV, and r²SCAN shows that the coarser mesh displaces its structure, that is corrected in the same way."}, "values": {"volume_Å3_per_atom": 28.83, "density_g_per_cm3": 2.75, "formation_energy_eV_per_atom": -0.619, "band_gap_eV": 1.91, "least_direct_gap_eV": 1.91, "magnetic_order": "none"}, "structure": {"cell": {"a": 5.309, "c": 9.447}, "sites": [["Na", "2b", 0, 0, 0.25], ["Na", "4f", "1/3", "2/3", 0.583], ["Sb", "2c", "1/3", "2/3", 0.25]], "relaxed_in": "r²SCAN0", "starting_structure": "a measured one from the Crystallography Open Database", "before_relaxation": {"space_group": "P6_3/mmc", "cell": {"a": 5.355, "c": 9.496}, "sites": [["Na", "2b", 0, 0, 0.25], ["Na", "4f", "1/3", "2/3", 0.583], ["Sb", "2c", "1/3", "2/3", 0.25]]}}, "measured": ["Measured at an unlisted temperature: a = 5.355 Å and c = 9.496 Å (Zeitschrift für Physikalische Chemie, Abteilung B: Chemie der Elementarprozesse, Aufbau der Materie 37, 323, 1937; COD 1010292). Cells that old were often given in kX units, and so may be 0.2% too short. The relaxed volume is 2.2% smaller. In the measured cell, the relaxed fractional coordinates put every atom within 0.01 Å of its measured place."], "notes_on_the_results": {"notes": ["Relaxed Na₃Sb: space group P6_3/mmc, 8 atoms in the primitive cell, 28.83 Å³ per atom, 2.75 g/cm³", "Neighbours: Na1 has 3 Sb at 3.07 Å and 6 Na at 3.45 Å. Na2 has 4 Sb (1 at 3.15 and 3 at 3.45 Å) and 7 Na (1 at 3.16, 3 at 3.44 and 3 at 3.45 Å). Sb has 11 Na (3 at 3.07, 2 at 3.15 and 6 at 3.45 Å).", "Formation energy: −0.619 eV per atom, from bcc Na (space group Im-3m) and rhombohedral Sb (space group R-3m).", "Magnetism: no moments.", "r²SCAN had relaxed the crystal to 29.15 Å³ per atom.", "Band gap (r²SCAN0): 1.91 eV, direct, at Γ. On this structure r²SCAN's gap is 1.01 eV, and direct."]}, "run_times": {"this_calculation": ["r²SCAN single point, 4 runs (8 atoms): from 4 s (48 k-points) to 9 s (75 k-points, spin-polarised) on 4 vCPUs (Intel Xeon), summing to 26 s.", "r²SCAN relaxation (8 atoms, 108 k-points, 4 steps): 8 s on 4 vCPUs (Intel Xeon).", "r²SCAN0 relaxation (8 atoms, 48 k-points, 4 steps): 22 s on 16 vCPUs (AMD EPYC).", "r²SCAN single point with band energies, 2 runs (8 atoms, 75 k-points): 4 s (bands at 3 k-points) and 8 s (bands at 48 k-points) on 4 vCPUs (Intel Xeon).", "r²SCAN0 single point with band energies (8 atoms, 75 k-points, bands at 1 k-point): 18 s on 16 vCPUs (AMD EPYC).", "Together these used 14 vCPU-minutes."]}}